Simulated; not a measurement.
{"formula": "FeSc2TiO6", "space_group": "P1", "property": "dielectric response", "method": {"name": "r²SCAN+U (U = 2.5 eV on Fe and 1.4 eV on Ti) finite displacements for the vibrations and the Born charges, by forces and Berry phases, and HSE06 perturbation theory for the electronic permittivity, at 0 K, in its magnetic order", "program": "dft", "known_error": "In our tests of this method on magnetic insulators in which HSE06 gave a value, most of them with a U, the electronic permittivity was typically 5% from the measured one (12 crystals, whose mean errors reached 10%), and the static one typically 7% (15, many measured at room temperature, whose mean errors reached 21%)."}, "notes": ["Perturbation theory here doesn't take r²SCAN with spin, so the electronic permittivity is HSE06's, on the same structure.", "The indices and the reflectance, at normal incidence, hold well below the gap and above the vibrations, and the polarisability is by Clausius and Mossotti's relation. A single permittivity is a mean over directions, and the single index and the reflectance follow from the mean electronic permittivity. The principal indices are listed lowest first, and the birefringence is their spread.", "Tensors have x along a and y in the plane of a and b, and a Born tensor is that of the atom at its site's listed position, with a row for each direction of the field. An element's sites are numbered in the structure's order.", "The listed frequencies are harmonic, at Γ and transverse, with each degenerate set given once. Stability away from Γ wasn't calculated.", "The static permittivity is for a cell that keeps its shape, so it leaves out any part from a piezoelectric strain.", "The remaining notes are on the crystal's structure and ground state.", "In our tests on oxides, the gap in r²SCAN with a U missed measured ones by 0.5 eV on average, and was about as often too wide as too narrow.", "r²SCAN+U can choose the wrong magnetic order, or give one to a crystal that really has none."], "structure": {"cell": {"a": 5.223, "b": 5.236, "c": 5.545, "alpha": 117.22, "beta": 90.99, "gamma": 119.59}, "sites": [["Fe", "1a", 0, 0, 0], ["Sc", "1a", 0.2163, 0.4323, 0.6403], ["Sc", "1a", 0.7182, 0.436, 0.14], ["Ti", "1a", 0.5098, 0.0167, 0.5169], ["O", "1a", 0.1431, 0.5616, 0.3366], ["O", "1a", 0.3226, 0.2151, 0.8153], ["O", "1a", 0.4086, 0.196, 0.3259], ["O", "1a", 0.6124, 0.9241, 0.8226], ["O", "1a", 0.7854, 0.9231, 0.3365], ["O", "1a", 0.8976, 0.4973, 0.8127]], "relaxed_in": "r²SCAN+U (U = 2.5 eV on Fe and 1.4 eV on Ti)", "starting_structure": "a calculated one from the Alexandria database"}, "values": {"static_permittivity": 21.0, "electronic_permittivity": 4.65, "ionic_permittivity": 16.4, "refractive_index": 2.16, "principal_refractive_indices": [2.124, 2.168, 2.177], "birefringence": 0.053, "reflectance_below_the_gap": 0.134, "electronic_polarisability_Å3_per_formula_unit": 14.6, "static_permittivity_tensor": [[21.5, 0, -0.6], [0, 20.0, 0], [-0.6, 0, 21.6]], "electronic_permittivity_tensor": [[4.72, 0.02, -0.05], [0.02, 4.7, 0.04], [-0.05, 0.04, 4.53]], "born_charges_e": [{"site": "Fe", "mean": 2.38, "tensor": [[2.67, 0.21, 0.21], [-0.24, 2.14, -0.03], [0.18, -0.06, 2.31]]}, {"site": "Sc1", "mean": 3.94, "tensor": [[4.31, -0.09, -0.02], [0.09, 4.27, -0.03], [-0.01, -0.02, 3.24]]}, {"site": "Sc2", "mean": 4.13, "tensor": [[4.05, -0.22, 0.02], [0.25, 4.0, 0.04], [0.05, 0.05, 4.33]]}, {"site": "Ti", "mean": 5.19, "tensor": [[5.41, 0.02, 0.04], [0.03, 5.34, 0.15], [-0.06, 0.11, 4.83]]}, {"site": "O1", "mean": -2.67, "tensor": [[-2.48, -0.35, -0.81], [-0.45, -3.21, -0.56], [-0.94, -0.74, -2.33]]}, {"site": "O2", "mean": -2.6, "tensor": [[-3.01, 0.32, 0.08], [0.3, -2.17, 0.52], [0.11, 0.57, -2.62]]}, {"site": "O3", "mean": -2.62, "tensor": [[-2.61, 0.53, -0.2], [0.43, -2.87, 0.94], [-0.29, 1.14, -2.39]]}, {"site": "O4", "mean": -2.58, "tensor": [[-2.24, 0.12, -0.54], [0.23, -3.0, -0.14], [-0.54, -0.13, -2.5]]}, {"site": "O5", "mean": -2.6, "tensor": [[-3.38, 0.01, 0.87], [-0.1, -2.12, -0.4], [1.13, -0.49, -2.29]]}, {"site": "O6", "mean": -2.57, "tensor": [[-2.72, -0.54, 0.34], [-0.55, -2.39, -0.49], [0.37, -0.43, -2.59]]}], "infrared_active_frequencies_cm-1": [159, 211, 220, 228, 247, 251, 271, 282, 285, 308, 313, 341, 346, 364, 400, 404, 425, 442, 444, 456, 479, 503, 507, 555, 557, 623, 676], "permittivity_that_each_adds": [0.36, 0.22, 0.55, 0.52, 0.12, 0.5, 1.62, 2.8, 0.72, 1.48, 1.1, 0.4, 1.47, 0.28, 0.89, 0.16, 1.18, 0.42, 0.35, 0.21, 0.15, 0.46, 0.32, 0.02, 0.01, 0.04, 0.02], "other_optical_frequencies_cm-1": [], "highest_polar_longitudinal_frequency_cm-1": 768}, "ground_state": {"method": "r²SCAN+U", "program": "dft", "energy_above_hull_meV_per_atom": 24, "magnetic_order": "antiferromagnetic"}, "notes_on_the_results": {"notes": ["Of the 16.4 that the ions add to the mean permittivity, 2.80 comes from the vibration at 282 cm⁻¹ (kinetic energy 57% O and 38% Sc), 1.62 from that at 271 cm⁻¹ (57% O and 40% Sc) and 1.48 from that at 308 cm⁻¹ (77% O and 14% Sc). The lowest vibration that adds 0.1 or more is at 159 cm⁻¹ (60% Fe and 21% Sc), and adds 0.36. The polar vibrations' mean frequency, weighted by what each adds and taken over inverse squares, is 299 cm⁻¹.", "The lowest optical vibration's kinetic energy is 60% Fe and 21% Sc, and the highest one's 99% O.", "For comparison, the crystal was relaxed again and calculated wholly in PBEsol, with a U of 3.5 eV on Fe. Its volume there is 1.4% smaller. Its gap on the k-mesh is then 1.96 eV. That gives a mean electronic permittivity of 5.65 and a static one of 23.3, with the lowest vibration at 158 cm⁻¹. That relaxation, and any run in PBEsol with phonons or Berry phases, count in this record's times, but not in its values."]}, "run_times": {"this_property": ["r²SCAN+U finite-difference Γ-point phonons with their ground state (20 atoms, 75 k-points, spin-polarised): 34 min on 16 vCPUs (Intel Xeon).", "r²SCAN+U single point with Berry-phase polarisation, 61 runs (20 atoms, 144 k-points, spin-polarised): 42 s to 3.2 min each on 16 vCPUs, summing to 77 min.", "HSE06 single point (20 atoms, 24 k-points, spin-polarised): 16 min on 16 vCPUs (Intel Xeon).", "HSE06 DFPT permittivity and Born charges with their ground state (20 atoms, 24 k-points, further k-points of its own for the field's response, spin-polarised): 8.3 min on 32 vCPUs (Intel Xeon).", "PBEsol+U single point, 4 runs (20 atoms, spin-polarised): from 12 s (24 k-points, light settings) to 35 s (48 k-points) on 4 vCPUs (Intel Xeon), summing to 95 s.", "PBEsol+U single point (20 atoms, 168 k-points, spin-polarised): 38 s on 16 vCPUs (Intel Xeon).", "PBEsol+U search for the lowest filling of the orbitals, 2 runs (20 atoms, spin-polarised, light settings): 17 s (18 k-points) and 30 s (12 k-points) on 4 vCPUs (Intel Xeon).", "PBEsol+U relaxation (20 atoms, 48 k-points, spin-polarised, 8 steps): 27 s on 16 vCPUs (Intel Xeon).", "PBEsol+U single point with band energies, 2 runs (20 atoms, 168 k-points, spin-polarised): 29 s (bands at 31 k-points) and 44 s (bands at 133 k-points) on 16 vCPUs (Intel Xeon).", "PBEsol+U DFPT Γ-point phonons, permittivity and Born charges with their ground state (20 atoms, 75 k-points, 144-point k-mesh for the field's response in a reduced basis, spin-polarised): 2.1 h on 16 vCPUs (Intel Xeon).", "Together these used 73 vCPU-hours."]}}